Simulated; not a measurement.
{"formula": "Rb2LaCeO4", "space_group": "P2/m", "property": "band gap", "method": {"name": "HSE06, without phonons or spin–orbit coupling", "program": "dft", "known_error": "We have no test on such magnets, and in our tests on 44 magnetic insulators of 3d metals HSE06 missed the measured gap by 0.7 eV on average."}, "notes": ["Whether the gap is direct is judged in the zone of the magnetic cell, which is twice as large as the crystal's primitive cell and folds its bands.", "The remaining notes are on the crystal's structure and ground state.", "r²SCAN+U can choose the wrong magnetic order, or give one to a crystal that really has none."], "values": {"band_gap_eV": 2.46, "gap_type": "direct", "least_direct_gap_eV": 2.46, "sizes_of_the_largest_moments_within_atomic_spheres_μB": {"Ce": 0.94}}, "structure": {"cell": {"a": 6.426, "b": 3.711, "c": 6.875, "beta": 108.18}, "sites": [["Rb", "1a", 0, 0, 0], ["Rb", "1e", 0.5, 0.5, 0], ["La", "1f", 0, 0.5, 0.5], ["Ce", "1g", 0.5, 0, 0.5], ["O", "2m", 0.2305, 0, 0.6818], ["O", "2n", 0.2754, 0.5, 0.3181]], "relaxed_in": "r²SCAN+U (U = 1 eV on Ce)", "starting_structure": "a calculated one from the Alexandria database"}, "ground_state": {"method": "r²SCAN+U", "program": "dft", "energy_above_hull_meV_per_atom": 0, "band_gap_eV": 1.04, "magnetic_order": "antiferromagnetic"}, "run_times": {"this_property": ["HSE06 single point with band energies (16 atoms, 24 k-points, bands at 4 k-points, spin-polarised): 4.4 min on 16 vCPUs (Intel Xeon)."]}}